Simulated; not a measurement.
{"formula": "Ba2W3O10", "space_group": "C2/m", "property": "magnetic ground state among collinear orders", "method": {"name": "r²SCAN+U (U = 3 eV on W)", "program": "dft", "known_error": "On oxides and halides with a U in our tests, it told rightly whether a magnet has a net moment or is an antiferromagnet in 158 of 184, missed measured ordered moments by 0.3 μB on average, and gave an order to 10 of 11 that really have none. Its competing phases and elements may have used one too. Put on one zero, their energies agreed within 0.13 meV per atom in nine of ten, but about one magnetic run in fifty ended in another state."}, "notes": ["The moments are spins alone, and a site's is that within a sphere whose radius is about 0.4 of its atom's shortest bond. That holds only a third to three quarters of a 4d or 5d ion's spin.", "A label such as W1 counts that element's sites, in the structure's order.", "The values with spin–orbit coupling rest on a further run, with no atom moved and the spins started along c. All the others leave it out.", "The gap in r²SCAN+U may be too narrow, but a U on Mo or W can also open a gap in a crystal that is really a metal.", "The magnetic orders were compared without spin–orbit coupling, which is strong on W, and can change which is lowest.", "A U can give moments to a compound with one d electron that really has none, as it does the metal SrVO₃, and VO₂, whose ions really pair."], "caution": "Some of these results are doubtful; see the notes after them.", "structure": {"cell": {"a": 18.548, "b": 6.134, "c": 7.816, "beta": 113.06}, "sites": [["Ba", "4i", 0.1084, 0, 0.7188], ["Ba", "4i", 0.2092, 0, 0.3151], ["W", "4g", 0, 0.247, 0], ["W", "4i", 0.3153, 0, 0.9794], ["W", "4i", 0.4187, 0, 0.5289], ["O", "4e", 0.25, 0.25, 0], ["O", "4h", 0, 0.2979, 0.5], ["O", "4i", 0.0227, 0, 0.1751], ["O", "4i", 0.2703, 0, 0.7314], ["O", "4i", 0.3684, 0, 0.2528], ["O", "4i", 0.473, 0, 0.7996], ["O", "8j", 0.1039, 0.2701, 0.0191], ["O", "8j", 0.143, 0.2722, 0.4763]], "relaxed_in": "r²SCAN+U (U = 3 eV on W)", "starting_structure": "a calculated one from the Alexandria database"}, "values": {"magnetic_order": "antiferromagnetic", "kind_of_order_is_decided_in_this_method": true, "net_moment_μB_per_formula_unit": 0.0, "site_moments_μB": {"W1": [0.4, -0.4], "W2": [0.32, -0.32], "O4": [0.04, -0.04]}, "with_spin_orbit": {"sizes_of_spin_moments_μB": {"W": {"from": 0.0, "to": 0.39}}}, "without_it_on_the_same_k_points": {"sizes_of_spin_moments_μB": {"W": {"from": 0.0, "to": 0.4}}}, "list_of_orders": [{"order": "the ground state's order (spins opposed in all of the W1–W1 pairs at 3.01 Å, half of the W1–W2 pairs at 3.70 Å, all of the W2–W2 pairs at 4.06 Å and all at 7.50 Å)", "energy_meV_per_magnetic_atom": -62}, {"order": "spins opposed in all of the W1–W1 pairs at 3.01 Å, half of the W1–W2 pairs at 3.70 Å, all of the W2–W2 pairs at 4.06 Å and none at 7.50 Å", "energy_meV_per_magnetic_atom": -62}, {"order": "spins opposed in none of the W1–W1 pairs at 3.01 Å, none of the W1–W2 pairs at 3.70 Å, all of the W2–W2 pairs at 4.06 Å and all at 7.50 Å", "energy_meV_per_magnetic_atom": -57}, {"order": "spins opposed in none of the W1–W1 pairs at 3.01 Å, all of the W1–W2 pairs at 3.70 Å, all of the W2–W2 pairs at 4.06 Å and none at 7.50 Å", "energy_meV_per_magnetic_atom": -44}, {"order": "parallel spins", "energy_meV_per_magnetic_atom": 0}]}, "ground_state": {"method": "r²SCAN+U", "program": "dft", "energy_above_hull_meV_per_atom": 41}, "notes_on_the_results": {"notes": ["By their coarse meshes of k-points, the list's energies can be several meV off.", "Spins are opposed in all of the W1–W1 pairs at 3.03 Å and in all at 3.10 Å. The spins form alternating (110) layers, 2.5 to 3.2 Å apart. The pairs that O bridges at over 140° are W–O–W at 3.71 Å (141°), half opposed; and W–O–W at 4.00 Å (180°), all opposed.", "This is the lowest state found from 21 collinear starts. The list's distances and energies, per magnetic atom, are from rougher runs with fewer k-points, on the structure relaxed from parallel spins. With the two compared states relaxed and with the full k-points, this state lies 78 meV per magnetic atom below parallel spins. The list leaves out further states, from −57 up. The atoms that count as magnetic here are 2/3 of the W.", "The electrons with a U may settle in several states, and this is the lowest that a search found in this cell.", "A U works against bonds between atoms of Mo or W, and favours moments in their place: in our tests with r²SCAN, it removed the pairs of MoO₂'s measured structure, and took the real La₂Mo₂O₇ from 9 to 67 meV per atom above the hull. Here such atoms have moments and lie near enough to bond, so those moments, the structure and any gap may be false, and the crystal may seem more stable than it is."]}}